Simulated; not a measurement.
{"formula": "Cs2LiMnO4", "space_group": "Cmc2_1", "property": "magnetic ordering temperature, exchange couplings and magnons", "method": {"name": "r²SCAN+U (U = 1.7 eV on Mn) fit to collinear orders' energies, with a classical Monte Carlo", "program": "The DFT code and UppASD 6.0.2", "known_error": "On oxides and fluorides with a U it was mostly too low, and came within a quarter of the measured ordering temperature for 7 of 9 in our first test but only 1 of 11 in a second, where it gave 0.1 to 2 times the measured one, and it was far too high for a ferromagnetic iodide."}, "notes": ["These values belong to the calculated collinear order, which may well not be the real one, and another order would have others.", "The couplings are from the energies of collinear orders, with the relaxed crystal held. 15 runs were made, in cells of up to 32 atoms. The k-meshes have 16 to 45 points.", "The magnons are from linear spin-wave theory without anisotropy.", "The Curie–Weiss temperature is much rougher than an ordering temperature, and can have the wrong sign where couplings compete.", "A coupling's neighbours are the number of such pairs that an atom of its first site has, on average.", "With the same couplings, quantum spins S would have mean-field and Curie–Weiss temperatures (S + 1)/S times as large as these classical ones.", "With a U the couplings and magnons may still be too strong. Classical spins order too low, which can hide that in the temperature.", "The remaining notes are on the crystal's structure and ground state.", "In our tests on oxides, the gap in r²SCAN with a U missed measured ones by 0.5 eV on average, and was about as often too wide as too narrow.", "r²SCAN+U can choose the wrong magnetic order, or give one to a crystal that really has none."], "caution": "The crystal's structure or ground state is in some doubt; see the notes after the results.", "structure": {"cell": {"a": 5.985, "b": 12.121, "c": 8.179}, "sites": [["Cs", "4a", 0, 0.0707, 0], ["Cs", "4a", 0, 0.3934, 0.1406], ["Li", "4a", 0, 0.2079, 0.4192], ["Mn", "4a", 0, 0.3017, 0.7005], ["O", "4a", 0, 0.1647, 0.6525], ["O", "4a", 0, 0.3611, 0.5121], ["O", "8b", 0.2339, 0.3366, 0.8036]], "relaxed_in": "r²SCAN+U (U = 1.7 eV on Mn)", "starting_structure": "a calculated one from the Materials Project"}, "values": {"neel_temperature_K": 1.2, "mean_field_temperature_K": 1.8, "curie_weiss_temperature_K": -0.5, "model_keeps_the_order": true, "magnon_bandwidth_meV": 0.63, "fastest_magnon_speed_km_per_s": 0.31, "slowest_magnon_speed_km_per_s": 0.09, "mean_spins_with_what_they_induce_μB": {"Mn": 2.0}, "chief_couplings": [{"pair": "Mn–Mn", "distance_Å": 5.22, "neighbours": 4, "spins": "opposed", "J_meV": -0.07}, {"pair": "Mn–Mn", "distance_Å": 5.98, "neighbours": 2, "spins": "parallel", "J_meV": 0.01}, {"pair": "Mn–Mn", "distance_Å": 6.31, "neighbours": 2, "spins": "opposed", "J_meV": -0.01}, {"pair": "Mn–Mn", "distance_Å": 8.18, "neighbours": 2, "spins": "parallel", "J_meV": 0.07}, {"pair": "Mn–Mn", "distance_Å": 8.38, "neighbours": 2, "spins": "opposed", "J_meV": -0.01}]}, "ground_state": {"method": "r²SCAN+U", "program": "dft", "energy_above_hull_meV_per_atom": 0, "magnetic_order": "antiferromagnetic", "kind_of_order_is_decided_in_this_method": false}, "notes_on_the_results": {"notes": ["They are fitted to E = −Σ J e·e over pairs of unit vectors, so a positive J favours parallel spins. There are 6 couplings, out to 8.4 Å, which take in those of longer bonds. Of the couplings, 1 is too small to tell from none, and taken as none. The fit misses the energies by 0.00 meV per spin, where those energies span 0.31 meV per spin.", "All of one atom's couplings add up to: Mn +0.46 meV. In such a sum each counts as positive where it favours this order. In the model, parallel spins lie 0.30 meV per spin above this order, with the structure held.", "In the model this order is stable against every small turn, so no spiral, canting or other order lies lower.", "The remaining notes are on the crystal's structure and ground state.", "The magnetic order is undecided, since the lowest states are too close to rank with confidence.", "The gap depends on the order: in r²SCAN+U and on the same k-points, another state, with a net moment of 2.0 μB per formula unit, has a gap that is 0.06 eV narrower."]}, "run_times": {"this_property": ["r²SCAN+U single point, 6 runs (spin-polarised): from 28 s (16 atoms, 45 k-points) to 71 s (32 atoms, 16 k-points) on 4 vCPUs (AMD EPYC), summing to 5.0 min.", "r²SCAN+U single point, 9 runs (32 atoms, spin-polarised): from 16 s (24 k-points) to 26 s (16 k-points) on 16 vCPUs (AMD EPYC), summing to 3.0 min.", "UppASD, classical Heisenberg Monte Carlo temperature scan with the model's ground state and spin waves (2 spins and 12 couplings per cell, supercells of some thousands of spins): 23 s on 16 vCPUs (AMD EPYC).", "Together these used 74 vCPU-minutes."]}}